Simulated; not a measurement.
{"formula": "NH4In(HPO3)2", "space_group": "P6_3mc", "property": "lattice thermal conductivity", "of": {"temperature_K": 300}, "method": {"name": "harmonic phonons by finite displacements in r²SCAN+rVV10", "program": "Our DFT code for the forces and phonopy 4.13 for the interpolation, with our own scripts for the force constants and sums", "known_error": "In our tests of r²SCAN, 11 of 136 crystals with a measured structure had an imaginary mode, and in 7 crystals whose lowest mode was at 20i to 73i cm⁻¹, VASP's lay within 9 cm⁻¹ of it."}, "notes": ["The remaining notes are on the crystal's structure and ground state.", "The gap in r²SCAN+rVV10 is typically 20 to 30% too narrow, by our tests."], "caution": "Some of these results are doubtful; see the notes after them.", "values": {"conductivity_W_per_m_K": null}, "structure": {"cell": {"a": 5.456, "c": 13.004}, "sites": [["N", "2b", "1/3", "2/3", 0], ["H", "2a", 0, 0, 0.2439], ["H", "2b", "1/3", "2/3", 0.4384], ["H", "2b", "1/3", "2/3", 0.9214], ["H", "6c", 0.4354, 0.5646, 0.0266], ["In", "2b", "1/3", "2/3", 0.7013], ["P", "2a", 0, 0, 0.1364], ["P", "2b", "1/3", "2/3", 0.3307], ["O", "6c", 0.1542, 0.8458, 0.5996], ["O", "6c", 0.4886, 0.5114, 0.2998]], "relaxed_in": "r²SCAN+rVV10", "starting_structure": "a measured one from the Crystallography Open Database"}, "ground_state": {"method": "r²SCAN+rVV10", "program": "our DFT code", "energy_above_hull_meV_per_atom": 12, "magnetic_order": "none"}, "notes_on_the_results": {"notes": ["No conductivity was calculated, since the Boltzmann equation needs every phonon to be real.", "There are imaginary modes at 4 of the 4 wavevectors that were calculated. The lowest calculated mode is 339i cm⁻¹ at Γ. It has 95% of its kinetic energy on H, and moves the atoms mostly perpendicular to c. H moves furthest. So the crystal would distort at 0 K, unless zero-point motion prevents it. Heat can make such a structure stable, which harmonic phonons can't show."]}, "run_times": {"this_property": ["Our DFT code, r²SCAN+rVV10 single point (32 atoms, 72 k-points): 31 s on 4 vCPUs (AMD EPYC).", "Our DFT code, r²SCAN+rVV10 single point, 97 runs: from 11 s (32 atoms, 72 k-points) to 37 s (64 atoms, 36 k-points) on 16 vCPUs, summing to 39 min.", "Our DFT code, r²SCAN DFPT permittivity and Born charges with their ground state (32 atoms, 50 k-points, further k-points of its own for the field's response): 19 s on 16 vCPUs (AMD EPYC).", "phonopy, phonon spectrum and thermal properties from given force constants (32 atoms): 7 s on 4 vCPUs (AMD EPYC).", "phonopy, phonon density of states from given force constants (32 atoms): 3 s on 4 vCPUs (AMD EPYC).", "Together these used 10 vCPU-hours."]}}